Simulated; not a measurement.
{"formula": "ZnPtTeO6", "space_group": "P4_2nm", "property": "orbital make-up of the electronic states", "method": {"name": "r²SCAN, with Löwdin's projections of the states", "program": "our DFT code", "known_error": "In our tests on 61 crystals, our DFT code and VASP agreed within 0.05 eV on a centre and 1 point on a share nine times in ten, but another choice of orbitals often changes a share by 10 to 60% of itself, and typically moves a centre by 0.1 eV, or by 0.3 for an early metal's d and 0.7 for a metal's p."}, "notes": ["Our DFT code projects the states on free atoms' orbitals, made orthogonal by Löwdin's method, and our own script averages over energy, so counts and shares are approximate.", "A shell's centre is the mean energy of the middle 80% of its filled states, over all its element's atoms, and its marks are the means around their 10% and 90% points. Its count includes its share of the bonds, so a formally empty shell has one too.", "What a shell has below the lowest energy that is counted, as in the 2s bands of N, O and F, is left out, so its count can be short.", "In our tests against measurement (in arXiv:1505.05245 and arXiv:2007.11150), r²SCAN put the d states of Zn and Cd 1.6 to 3.2 eV too high.", "Energies are from the valence-band top, and states are counted down to −12 eV, or −17 for Zn 3d and Te 5s. A shell may have gaps between its marks, so its centre is a mean and needn't be a level. Weight in a distant band can pull a mark far out, and the centre too.", "The shares of the highest filled and the lowest empty state are means over any states that are degenerate with them. Those within 0.3 eV can differ, since a flatter band nearby can outweigh that state.", "The rest of the states lies in shells that aren't named, such as most elements' outer s, or in no orbital, as between the atoms. Most metals' empty p shells aren't projected on, so their neighbours' counts and shares take in part of that weight.", "These states are calculated without spin–orbit coupling, which would split Pt 5d and Te 5p.", "The remaining notes are on the crystal's structure and ground state.", "The gap of an oxide of Zn, Cd, In or tetravalent Sn in r²SCAN is often half the real one."], "caution": "The crystal's structure or ground state is in some doubt; see the notes after the results.", "values": {"filled_shells": {"Zn 3d": {"electrons_per_atom": 9.9, "centre_eV": -4.51, "lower_mark_eV": -6.0, "upper_mark_eV": -2.2}, "Pt 5d": {"electrons_per_atom": 7.6, "centre_eV": -3.76, "lower_mark_eV": -7.2, "upper_mark_eV": -0.5}, "Te 5s": {"electrons_per_atom": 0.8, "centre_eV": -10.7, "lower_mark_eV": -11.3, "upper_mark_eV": -5.5}, "Te 5p": {"electrons_per_atom": 1.3, "centre_eV": -6.5, "lower_mark_eV": -8.0, "upper_mark_eV": -2.6}, "O 2p": {"electrons_per_atom": 5.0, "centre_eV": -3.79, "lower_mark_eV": -7.4, "upper_mark_eV": -1.0}}, "shares_within_0.3_eV_of_the_valence_band_top_percent": {"O 2p": 61, "Pt 5d": 35, "Zn 3d": 2, "the rest": 2}, "shares_within_0.3_eV_of_the_conduction_band_bottom_percent": {"O 2p": 36, "Pt 5d": 34, "Te 5s": 14, "Zn 3d": 1, "Te 5p": 1, "the rest": 13}, "shares_of_the_highest_filled_state_percent": {"O 2p": 66, "Pt 5d": 33, "the rest": 1}, "shares_of_the_lowest_empty_state_percent": {"O 2p": 35, "Pt 5d": 34, "Te 5s": 16, "Zn 3d": 1, "Te 5p": 1, "the rest": 14}}, "structure": {"cell": {"a": 4.613, "c": 9.292}, "sites": [["Zn", "2a", 0, 0, 0], ["Pt", "2a", 0, 0, 0.3327], ["Te", "2a", 0, 0, 0.6683], ["O", "4c", 0.1882, 0.1882, 0.5041], ["O", "4c", 0.1928, 0.1928, 0.8275], ["O", "4c", 0.2003, 0.2003, 0.1671]], "relaxed_in": "r²SCAN", "starting_structure": "a guess, made by putting other elements into another crystal's structure, and relaxing or resizing it with learned potentials"}, "ground_state": {"method": "r²SCAN", "program": "our DFT code", "energy_above_hull_meV_per_atom": 0, "magnetic_order": "none"}, "notes_on_the_results": {"notes": ["The remaining notes are on the crystal's structure and ground state.", "Learned potentials relaxed some other structures of this formula and put them higher, and DFT didn't calculate them, so one may still be lower."]}, "run_times": {"this_property": ["Our DFT code, r²SCAN single point with density of states (18 atoms, 108 k-points, 864-point k-mesh for the density of states): 26 s on 16 vCPUs (AMD EPYC)."]}}